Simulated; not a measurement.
{"material": "amorphous SiO₂/largely crystalline HfO₂ with an oxide layer of 75% Sr and 25% Pr", "family": "dipole layers between amorphous silica and largely crystalline hafnia", "design": {"dopant": "Sr", "codopant": "Pr", "share": 25}, "added_cations_1e14_per_cm2": {"Pr": 1.81, "Sr": 5.44}, "method": "Learned potentials made this structure. NEP89 quenched the two films, and PET-MAD relaxed them, and then, with every mass set to 25 u, melted the middle of the stack at 5000 K, held it at 3200 K for 4.5 ps, cooled it to 1400 K in 9 ps and then to 100 K, and relaxed it. r²SCAN in our DFT code at 500 eV (PAW, Γ point, dipole correction) then relaxed it for up to 12 steps, towards 0.12 eV/Å. Atoms tagged 0 stayed where the potentials put them, and those tagged 2 moved as one body. The undoped stacks' and crystalline oxides' values were calculated beforehand in our DFT code, with the same PAW files. A threshold shift is the vacuum step of a blank, which is the same stack with a layer of HfO₂, less this stack's. The learned potential is poor for open 4f shells, so it melted La in place of Pr, and only the DFT relaxation tells the two apart. There Pr is trivalent, with its 4f electrons held in the core, so their levels are left out of the gap.", "check_against_measurements": "This method missed its check: for six elements, differences between mean shifts were 0.32 V off, where 0.25 was allowed and predicting no change gives 0.44. That supports a large change's direction, and not its size. The other quantities are unchecked. No measured shift was compared for Pr. Measured with Sr alone, in other stacks: the most negative of five caps of unknown dose (Kirsch et al., Applied Physics Letters, 2008), whose shifts were 0.25 to 0.6 V in size (Sivasubramani et al., VLSI Symposium 2007).", "limits": "There is no silicon channel, gate metal or fixed charge, and the layer was put at the interface by hand. The potentials have no explicit long-range electrostatics. PET-MAD's energies favour large dipoles more than r²SCAN's do, so it probably exaggerates differences between layers. The slab's free faces can set its gap. The melt's height is fixed by an assumed volume for each oxide, which the added thickness mostly repeats.", "note": "This is one small glass. Its step scatters from glass to glass by 0.6 to 1.2 V, depending on the layer, so only the mean of many is a prediction. A state's shares are as our DFT code divides it among the atoms, and another division would give other shares.", "caution": "Some of these results are doubtful; see the notes after them.", "zero_of_the_shifts": "The blank only adds HfO₂ to HfO₂, which should shift nothing, yet its vacuum step lies 0.26 ± 0.05 V from that of the stack with no layer, for an unknown cause. So the zero of these shifts is unsure by about that much, and those from the blank were mostly more negative than the measured ones.", "threshold_shift_of_all_cells_V": {"mean": -0.888, "standard_error": 0.077, "cells": 127, "mean_from_the_stack_with_no_layer": -0.621}, "r2SCAN": {"vacuum_step_hafnia_less_silica_eV": -0.87, "slab_gap_eV": 3.854, "highest_filled_state_shares": {"O": 0.94, "Si": 0.04, "Hf": 0.0, "Sr": 0.02, "Pr": 0.0}, "lowest_empty_state_shares": {"O": 0.57, "Si": 0.1, "Hf": 0.18, "Sr": 0.08, "Pr": 0.07}, "threshold_shift_V": -0.301, "largest_force_left_eV_per_angstrom": 0.105, "dopants": {"Pr": {"effective_coordination_number": 4.85, "oxygen_bond_angstrom": 2.394, "share_of_its_oxygens_on_Si": 0.3, "share_of_its_oxygens_on_Hf": 0.8}, "Sr": {"effective_coordination_number": 5.34, "oxygen_bond_angstrom": 2.545, "share_of_its_oxygens_on_Si": 0.7, "share_of_its_oxygens_on_Hf": 0.48}}, "Si_O_Si_bridges": 40, "oxygens_on_one_Si": 16, "O_O_bonds": 0}, "structure_from_the_learned_potentials": {"cell_angstrom": [10.5, 10.5, 29.0], "elements": "O O O O O Si Si O O O O O O O Si O O Si O O O Si Si Si Si O O Si O O O Si O Si O O O O O O O Si O O O Si O Si O O Si Si O O Si O Si O O Si Si O O O Si O Si O O Si O Si Hf Hf Hf Hf Hf O O O O Hf O O Hf O Hf Hf Hf O O O O Hf O Hf O O O O O O O O O O O O O O O Hf Hf O Hf O Hf O O O Hf O Hf O O O O Hf O Hf O Hf Hf Hf O O O O O O O O O Hf Sr O Sr O O O O Sr Pr Sr Pr O O Sr O O Sr", "tags": "11101111001111100001111010001011000001101101100001000001001011000110000121212121212221212211122211122221221121121221221211112211111121221221221111111111111111111", "positions_angstrom": [[5.308, 1.108, 12.191], [4.401, 8.952, 13.805], [2.111, 4.704, 10.04], [6.349, 4.383, 5.733], [6.858, 9.047, 9.172], [2.155, 5.995, 14.821], [6.943, 0.954, 12.41], [7.122, 0.238, 13.829], [3.03, 7.819, 6.086], [0.044, 4.913, 8.464], [0.203, 0.17, 10.03], [7.529, 2.49, 12.248], [7.655, 0.031, 11.236], [7.145, 5.263, 11.741], [4.611, 7.382, 13.501], [4.617, 9.996, 6.254], [5.6, 1.878, 5.74], [1.66, 4.864, 8.52], [2.139, 3.711, 7.488], [3.036, 6.714, 13.555], [7.402, 7.917, 11.569], [8.23, 2.845, 18.704], [2.625, 9.943, 8.848], [7.954, 4.515, 5.998], [6.479, 6.61, 11.155], [3.749, 8.804, 8.434], [10.024, 2.492, 7.419], [2.183, 3.877, 5.867], [0.536, 6.184, 14.682], [4.959, 3.397, 7.813], [2.635, 10.024, 10.459], [6.838, 3.932, 12.694], [3.728, 3.622, 5.437], [8.817, 10.15, 6.134], [9.662, 0.844, 5.402], [1.021, 2.878, 5.272], [1.15, 9.013, 8.432], [1.297, 8.438, 17.935], [6.383, 6.599, 9.501], [2.187, 6.271, 7.925], [8.669, 6.59, 16.357], [4.435, 2.432, 11.802], [5.723, 0.973, 8.212], [9.251, 8.666, 9.906], [4.999, 6.975, 11.858], [6.803, 7.678, 8.284], [1.872, 5.429, 5.458], [10.202, 9.527, 8.916], [5.679, 7.827, 7.115], [3.122, 0.946, 8.329], [5.149, 3.364, 6.185], [10.038, 2.383, 5.791], [9.385, 9.998, 7.635], [8.171, 4.303, 7.613], [5.798, 0.552, 6.63], [2.96, 2.473, 12.475], [9.48, 3.697, 8.361], [8.848, 3.365, 5.251], [1.028, 0.484, 12.494], [4.233, 8.568, 6.92], [7.794, 9.111, 10.506], [9.308, 3.136, 9.823], [7.244, 10.468, 6.25], [8.555, 5.945, 5.481], [9.135, 7.288, 6.2], [4.328, 2.414, 10.17], [4.487, 1.977, 8.64], [8.223, 7.359, 7.559], [0.26, 7.228, 6.378], [1.817, 6.752, 6.413], [8.934, 8.699, 5.399], [1.144, 9.995, 11.261], [1.006, 1.319, 23.312], [5.012, 4.934, 19.469], [3.601, 3.069, 22.228], [0.062, 8.372, 19.675], [8.849, 6.569, 22.204], [4.191, 0.781, 17.848], [2.484, 4.818, 21.932], [3.841, 6.598, 20.045], [7.73, 4.82, 21.92], [2.524, 2.456, 14.464], [4.972, 3.073, 23.701], [7.414, 10.063, 23.738], [6.266, 1.317, 23.324], [9.166, 10.075, 20.012], [3.602, 6.571, 22.225], [5.103, 1.328, 19.559], [8.847, 10.069, 22.203], [2.158, 3.067, 23.749], [8.835, 4.237, 18.054], [0.632, 5.707, 17.679], [3.845, 8.347, 18.159], [6.266, 4.819, 23.321], [10.216, 3.069, 23.679], [1.01, 4.816, 23.314], [9.303, 8.384, 18.048], [10.256, 8.981, 15.304], [6.338, 5.059, 17.884], [5.011, 1.325, 21.742], [5.012, 8.319, 21.741], [7.415, 6.569, 23.735], [2.157, 6.569, 23.741], [3.856, 10.119, 20.118], [7.73, 8.318, 21.917], [10.258, 1.322, 21.723], [3.704, 5.084, 17.951], [4.202, 3.087, 20.045], [10.259, 8.323, 21.724], [6.349, 6.536, 19.912], [6.671, 2.474, 18.828], [6.268, 8.316, 23.319], [7.738, 6.404, 18.298], [7.414, 3.07, 23.737], [1.01, 8.32, 23.312], [1.207, 6.599, 19.898], [3.599, 10.072, 22.224], [4.97, 10.072, 23.696], [9.029, 1.509, 18.085], [2.156, 10.07, 23.745], [0.052, 7.386, 16.467], [8.982, 2.956, 20.142], [2.639, 10.052, 18.446], [7.327, 10.34, 16.478], [10.217, 6.57, 23.679], [4.97, 6.571, 23.701], [0.966, 3.131, 19.547], [5.288, 8.272, 19.616], [1.239, 10.054, 19.987], [2.559, 6.652, 18.276], [2.376, 6.998, 16.099], [0.04, 4.879, 19.495], [8.848, 3.07, 22.204], [0.12, 1.326, 19.599], [2.483, 1.321, 21.929], [10.259, 4.817, 21.726], [2.335, 0.594, 15.226], [2.486, 8.323, 21.931], [5.009, 4.824, 21.741], [6.365, 10.134, 19.614], [10.214, 10.075, 23.678], [7.73, 1.318, 21.926], [9.086, 6.465, 19.915], [7.848, 9.853, 18.287], [0.644, 2.619, 11.064], [7.243, 4.203, 14.212], [7.663, 8.422, 14.736], [5.697, 6.749, 14.465], [0.514, 2.664, 14.86], [2.721, 4.505, 14.938], [6.702, 8.149, 18.04], [2.703, 6.975, 10.643], [10.437, 0.763, 15.919], [5.196, 4.645, 15.73], [5.12, 0.322, 15.432], [1.073, 8.451, 11.675], [5.229, 3.731, 12.377], [1.886, 9.07, 13.956], [1.148, 0.855, 17.855], [4.438, 2.366, 15.107], [9.359, 4.435, 15.387]]}, "structure_after_r2SCAN": {"cell_angstrom": [10.5, 10.5, 29.0], "elements": "O O O O O Si Si O O O O O O O Si O O Si O O O Si Si Si Si O O Si O O O Si O Si O O O O O O O Si O O O Si O Si O O Si Si O O Si O Si O O Si Si O O O Si O Si O O Si O Si Hf Hf Hf Hf Hf O O O O Hf O O Hf O Hf Hf Hf O O O O Hf O Hf O O O O O O O O O O O O O O O Hf Hf O Hf O Hf O O O Hf O Hf O O O O Hf O Hf O Hf Hf Hf O O O O O O O O O Hf Sr O Sr O O O O Sr Pr Sr Pr O O Sr O O Sr", "tags": "11101111001111100001111010001011000001101101100001000001001011000110000121212121212221212211122211122221221121121221221211112211111121221221221111111111111111111", "positions_angstrom": [[5.422, 1.036, 12.004], [4.556, 8.846, 13.645], [2.115, 4.696, 10.034], [6.349, 4.383, 5.733], [6.853, 9.028, 9.177], [2.291, 5.865, 14.537], [7.049, 0.901, 12.25], [7.229, 0.162, 13.648], [3.03, 7.819, 6.086], [0.044, 4.913, 8.464], [0.157, 0.16, 10.036], [7.646, 2.421, 12.087], [7.798, -0.01, 11.114], [7.254, 5.179, 11.595], [4.742, 7.278, 13.328], [4.617, 9.996, 6.254], [5.6, 1.878, 5.74], [1.66, 4.864, 8.52], [2.139, 3.711, 7.488], [3.169, 6.614, 13.299], [7.476, 7.845, 11.518], [8.455, 2.679, 18.339], [2.619, 9.954, 8.829], [7.954, 4.515, 5.998], [6.572, 6.532, 11.057], [3.749, 8.804, 8.434], [10.024, 2.492, 7.419], [2.183, 3.877, 5.867], [0.68, 6.023, 14.368], [4.959, 3.397, 7.813], [2.617, 10.098, 10.433], [6.96, 3.852, 12.543], [3.728, 3.622, 5.437], [8.817, 10.15, 6.134], [9.662, 0.844, 5.402], [1.021, 2.878, 5.272], [1.15, 9.013, 8.432], [1.496, 8.306, 17.601], [6.436, 6.541, 9.424], [2.187, 6.271, 7.925], [8.826, 6.468, 16.043], [4.526, 2.367, 11.712], [5.723, 0.973, 8.212], [9.287, 8.575, 9.843], [5.095, 6.895, 11.704], [6.803, 7.678, 8.284], [1.872, 5.429, 5.458], [10.202, 9.527, 8.916], [5.679, 7.827, 7.115], [3.122, 0.945, 8.276], [5.149, 3.364, 6.185], [10.038, 2.383, 5.791], [9.385, 9.998, 7.635], [8.171, 4.303, 7.613], [5.798, 0.552, 6.63], [3.051, 2.344, 12.367], [9.48, 3.697, 8.361], [8.848, 3.365, 5.251], [0.994, 0.422, 12.503], [4.233, 8.568, 6.92], [7.856, 9.043, 10.456], [9.321, 3.136, 9.822], [7.244, 10.468, 6.25], [8.555, 5.945, 5.481], [9.135, 7.288, 6.2], [4.344, 2.438, 10.109], [4.477, 1.972, 8.601], [8.223, 7.359, 7.559], [0.26, 7.228, 6.378], [1.817, 6.752, 6.413], [8.934, 8.699, 5.399], [1.134, 9.984, 11.234], [1.245, 1.168, 22.954], [5.194, 4.789, 19.124], [3.84, 2.918, 21.869], [0.29, 8.248, 19.336], [9.088, 6.418, 21.846], [4.426, 0.618, 17.499], [2.723, 4.666, 21.573], [4.043, 6.467, 19.688], [7.968, 4.669, 21.561], [2.683, 2.324, 14.338], [5.21, 2.922, 23.342], [7.652, 9.912, 23.379], [6.504, 1.166, 22.965], [9.398, 9.952, 19.656], [3.84, 6.42, 21.866], [5.333, 1.168, 19.213], [9.086, 9.918, 21.845], [2.397, 2.915, 23.39], [9.033, 4.095, 17.721], [0.819, 5.565, 17.331], [4.051, 8.205, 17.787], [6.505, 4.668, 22.962], [10.455, 2.917, 23.321], [1.249, 4.665, 22.956], [9.51, 8.231, 17.73], [10.407, 8.848, 15.009], [6.539, 4.868, 17.584], [5.25, 1.174, 21.383], [5.25, 8.168, 21.382], [7.654, 6.418, 23.376], [2.395, 6.418, 23.382], [4.073, 9.969, 19.753], [7.969, 8.167, 21.558], [10.497, 1.171, 21.364], [3.89, 4.95, 17.602], [4.431, 2.93, 19.684], [10.498, 8.172, 21.366], [6.544, 6.391, 19.573], [6.908, 2.267, 18.456], [6.506, 8.165, 22.96], [7.921, 6.237, 17.993], [7.653, 2.919, 23.378], [1.249, 8.169, 22.953], [1.417, 6.455, 19.552], [3.838, 9.921, 21.865], [5.209, 9.921, 23.337], [9.27, 1.374, 17.692], [2.394, 9.918, 23.386], [0.206, 7.256, 16.167], [9.201, 2.781, 19.778], [2.84, 9.914, 18.083], [7.539, 10.198, 16.186], [10.456, 6.419, 23.32], [5.209, 6.419, 23.342], [1.188, 3.002, 19.206], [5.483, 8.131, 19.258], [1.474, 9.915, 19.65], [2.758, 6.522, 17.932], [2.518, 6.906, 15.777], [0.251, 4.74, 19.153], [9.086, 2.918, 21.846], [0.35, 1.194, 19.25], [2.722, 1.17, 21.571], [10.497, 4.666, 21.368], [2.52, 0.443, 15.055], [2.724, 8.171, 21.572], [5.248, 4.672, 21.383], [6.58, 9.975, 19.291], [10.453, 9.924, 23.319], [7.968, 1.167, 21.567], [9.291, 6.305, 19.578], [8.058, 9.689, 17.974], [0.587, 2.63, 11.186], [7.416, 4.11, 14.042], [7.849, 8.275, 14.447], [5.835, 6.631, 14.268], [0.651, 2.553, 14.58], [2.875, 4.391, 14.695], [6.908, 7.998, 17.714], [2.749, 6.946, 10.58], [10.57, 0.621, 15.605], [5.362, 4.509, 15.469], [5.314, 0.184, 15.19], [1.11, 8.424, 11.578], [5.34, 3.652, 12.296], [2.072, 8.952, 13.801], [1.342, 0.706, 17.522], [4.621, 2.256, 14.87], [9.537, 4.296, 15.175]]}, "notes_on_the_results": {"known_limit": "Where our DFT code holds a lanthanide's 4f shell in the core, it uses pslibrary's PAW files with an added f projector. That projector was set by agreement with VASP, so a repeat in VASP isn't wholly independent. "}, "run_times": ["melt and quench of 2 cells with the learned potential PET-MAD, 64 runs (161 atoms): 2,069 to 5,123 s each on 4 vCPUs (AMD EPYC, Intel Xeon).", "r²SCAN relaxation in our DFT code, 127 runs (161 atoms): 134 to 1,292 s each on 16 vCPUs (AMD EPYC, Intel Xeon).", "HSE06 single point in our DFT code, 4 runs (161 atoms): 418 to 782 s each on 16 vCPUs (AMD EPYC, Intel Xeon)."]}